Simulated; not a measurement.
{"formula": "Sr3LaBi4Cu2O12", "space_group": "P1", "property": "electric field gradients and quadrupole couplings", "method": {"name": "r²SCAN+U+rVV10 (U = 3 eV on Cu)", "program": "dft", "known_error": "In our tests on 74 crystals, none a known magnet or with a U, 83 quadrupole couplings lay typically 10% from the measured ones, but small ones can be far off, and in four salts with nearly degenerate d orbitals Fe's Mössbauer splittings were mostly 1.6 to 3 times too large."}, "notes": ["The gradients are for atoms at rest. Vzz is the tensor's principal value of largest size. A coupling is the size of eQVzz/h, for the isotope's tabulated quadrupole moment Q (Stone, IAEA, INDC(NDS)-0833, 2021, and for Bi arXiv:2503.19488). A site's number counts its element's sites in the structure's order. The gradients are calculated with harder PAW data than usual, which can change the gradients at elements other than Bi by about a tenth.", "Spin–orbit coupling is left out, which can move the gradients at and beside Bi. In our tests it moved some heavy elements' by next to nothing, and Bi's in Bi₂Se₃ by over half.", "The gradients are those of the magnetic state, whose order, uneven filling of the orbitals or slight distortion can give a site a gradient or an asymmetry that the structure's symmetry forbids. Where it makes a site's atoms differ, the largest is given. An NQR line leaves out the hyperfine field of that order, which would split it.", "The remaining notes are on the crystal's structure and ground state.", "r²SCAN+U+rVV10 can choose the wrong magnetic order, or give one to a crystal that really has none."], "caution": "Some of these results are doubtful; see the notes after them.", "structure": {"cell": {"a": 5.312, "b": 5.362, "c": 12.302, "alpha": 91.53, "beta": 99.94, "gamma": 89.89}, "sites": [["Sr", "1a", 0, 0, 0], ["Sr", "1a", 0.1145, 0.0214, 0.291], ["Sr", "1a", 0.4976, 0.4997, 0.9944], ["La", "1a", 0.611, 0.5138, 0.2817], ["Bi", "1a", 0.2403, 0.5515, 0.5228], ["Bi", "1a", 0.3741, 0.019, 0.7701], ["Bi", "1a", 0.7386, 0.0183, 0.5252], ["Bi", "1a", 0.8757, 0.5188, 0.7698], ["Cu", "1a", 0.0558, 0.5094, 0.1415], ["Cu", "1a", 0.5558, 0.0086, 0.1416], ["O", "1a", 0.1372, 0.5004, 0.3548], ["O", "1a", 0.131, 0.9382, 0.5093], ["O", "1a", 0.3135, 0.2644, 0.1484], ["O", "1a", 0.313, 0.7569, 0.1526], ["O", "1a", 0.4732, 0.4267, 0.7812], ["O", "1a", 0.4782, 0.9907, 0.9389], ["O", "1a", 0.636, 0.0617, 0.3573], ["O", "1a", 0.6378, 0.6267, 0.5027], ["O", "1a", 0.8054, 0.2624, 0.1479], ["O", "1a", 0.8056, 0.7552, 0.1522], ["O", "1a", 0.9678, 0.9265, 0.7804], ["O", "1a", 0.9814, 0.4924, 0.9383]], "relaxed_in": "r²SCAN+U+rVV10 (U = 3 eV on Cu)", "starting_structure": "a calculated one from the Alexandria database"}, "values": {"sites": {"Sr1": {"Vzz_1e21_V_per_m2": -3.25, "asymmetry": 0.3, "isotope": "87Sr", "quadrupole_coupling_size_MHz": 24.0, "highest_NQR_line_MHz": 3.96}, "Sr2": {"Vzz_1e21_V_per_m2": -2.8, "asymmetry": 0.36, "isotope": "87Sr", "quadrupole_coupling_size_MHz": 20.7, "highest_NQR_line_MHz": 3.41}, "Sr3": {"Vzz_1e21_V_per_m2": -3.89, "asymmetry": 0.18, "isotope": "87Sr", "quadrupole_coupling_size_MHz": 28.7, "highest_NQR_line_MHz": 4.77}, "La": {"Vzz_1e21_V_per_m2": -9.13, "asymmetry": 0.22, "isotope": "139La", "quadrupole_coupling_size_MHz": 45.5, "highest_NQR_line_MHz": 9.7}, "Bi1": {"Vzz_1e21_V_per_m2": -58.7, "asymmetry": 0.51, "Vzz_axis": "at 31° to its shortest bond (to O)", "isotope": "209Bi", "quadrupole_coupling_size_MHz": 599, "highest_NQR_line_MHz": 97.7}, "Bi2": {"Vzz_1e21_V_per_m2": -53.6, "asymmetry": 0.71, "Vzz_axis": "at 35° to its shortest bond (to O)", "isotope": "209Bi", "quadrupole_coupling_size_MHz": 547, "highest_NQR_line_MHz": 87.2}, "Bi3": {"Vzz_1e21_V_per_m2": -57.3, "asymmetry": 0.15, "Vzz_axis": "at 34° to its shortest bond (to O)", "isotope": "209Bi", "quadrupole_coupling_size_MHz": 584, "highest_NQR_line_MHz": 97.2}, "Bi4": {"Vzz_1e21_V_per_m2": -55.5, "asymmetry": 0.62, "Vzz_axis": "at 34° to its shortest bond (to O)", "isotope": "209Bi", "quadrupole_coupling_size_MHz": 566, "highest_NQR_line_MHz": 91.3}, "Cu1": {"Vzz_1e21_V_per_m2": -6.94, "asymmetry": 0.04, "isotope": "63Cu", "quadrupole_coupling_size_MHz": 36.9, "highest_NQR_line_MHz": 18.5}, "Cu2": {"Vzz_1e21_V_per_m2": -6.93, "asymmetry": 0.13, "isotope": "63Cu", "quadrupole_coupling_size_MHz": 36.9, "highest_NQR_line_MHz": 18.5}, "O1": {"Vzz_1e21_V_per_m2": 6.94, "asymmetry": 0.2, "isotope": "17O", "quadrupole_coupling_size_MHz": 4.3, "highest_NQR_line_MHz": 1.28}, "O2": {"Vzz_1e21_V_per_m2": -8.16, "asymmetry": 0.87, "isotope": "17O", "quadrupole_coupling_size_MHz": 5.05, "highest_NQR_line_MHz": 1.36}, "O3": {"Vzz_1e21_V_per_m2": 8.51, "asymmetry": 0.49, "isotope": "17O", "quadrupole_coupling_size_MHz": 5.27, "highest_NQR_line_MHz": 1.51}, "O4": {"Vzz_1e21_V_per_m2": 8.45, "asymmetry": 0.51, "isotope": "17O", "quadrupole_coupling_size_MHz": 5.23, "highest_NQR_line_MHz": 1.5}, "O5": {"Vzz_1e21_V_per_m2": 8.52, "asymmetry": 0.82, "isotope": "17O", "quadrupole_coupling_size_MHz": 5.27, "highest_NQR_line_MHz": 1.44}, "O6": {"Vzz_1e21_V_per_m2": 8.07, "asymmetry": 0.1, "isotope": "17O", "quadrupole_coupling_size_MHz": 5.0, "highest_NQR_line_MHz": 1.5}, "O7": {"Vzz_1e21_V_per_m2": 6.8, "asymmetry": 0.02, "isotope": "17O", "quadrupole_coupling_size_MHz": 4.21, "highest_NQR_line_MHz": 1.26}, "O8": {"Vzz_1e21_V_per_m2": -7.64, "asymmetry": 0.77, "isotope": "17O", "quadrupole_coupling_size_MHz": 4.73, "highest_NQR_line_MHz": 1.3}, "O9": {"Vzz_1e21_V_per_m2": 8.62, "asymmetry": 0.49, "isotope": "17O", "quadrupole_coupling_size_MHz": 5.33, "highest_NQR_line_MHz": 1.53}, "O10": {"Vzz_1e21_V_per_m2": 8.45, "asymmetry": 0.52, "isotope": "17O", "quadrupole_coupling_size_MHz": 5.23, "highest_NQR_line_MHz": 1.5}, "O11": {"Vzz_1e21_V_per_m2": 8.24, "asymmetry": 0.77, "isotope": "17O", "quadrupole_coupling_size_MHz": 5.1, "highest_NQR_line_MHz": 1.4}, "O12": {"Vzz_1e21_V_per_m2": 8.25, "asymmetry": 0.1, "isotope": "17O", "quadrupole_coupling_size_MHz": 5.11, "highest_NQR_line_MHz": 1.53}}}, "ground_state": {"method": "r²SCAN+U+rVV10", "program": "dft", "energy_above_hull_meV_per_atom": 64, "magnetic_order": "ferrimagnetic", "kind_of_order_is_decided_in_this_method": false}, "notes_on_the_results": {"notes": ["By Löwdin's projections, Bi1's p orbital along the axis of Vzz holds 0.76 electrons, and the two across it 0.60 each on average; Bi3's p orbital along the axis of Vzz holds 0.77 electrons, and the two across it 0.59 each on average; Bi4's p orbital along the axis of Vzz holds 0.79 electrons, and the two across it 0.61 each on average. These counts move charge from anions to cations, so they compare only between sites with like neighbours, and to about 0.03 electron. In our tests an imbalance of under 0.2 electron followed the gradient poorly.", "At Sr1, Sr2, Sr3, La, Cu1, Cu2, O1, O2, O3, O4, O5, O6, O7, O8, O9, O10, O11 and O12, a coarser mesh of k-points may change the gradient by up to a quarter, or by 0.04 × 10²¹ V/m² where it is small.", "Where the asymmetry is near 1, Vzz's sign and axis say little.", "The remaining notes are on the crystal's structure and ground state.", "Its opposed Cu moments are equal, as in an antiferromagnet, and it counts as ferrimagnetic only because no symmetry relates their sites.", "The electrons with a U may settle in several states, and this is the lowest that a search found in this cell.", "The crystal comes out as a metal with its U, which suits insulators: a U favours moments, and an order of charges or orbitals that would open a gap can be missed."]}, "run_times": {"this_property": ["r²SCAN+U+rVV10 single point with electric field gradients, 2 runs (22 atoms, spin-polarised, 800 eV cutoff): 7.1 min (280 k-points) and 52 min (576 k-points) on 32 vCPUs (Intel Xeon).", "r²SCAN+U+rVV10 single point (22 atoms, 280 k-points, spin-polarised): 5.9 min on 16 vCPUs (Intel Xeon).", "Together these used 33 vCPU-hours."]}}